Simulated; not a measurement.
{"subject": "GaSb with C on 6.25% of the Ga sites (1.1×10²¹ cm⁻³)", "series": ["Dopants on 6.25% of the Ga sites of GaSb (1.1×10²¹ cm⁻³)", "C on Ga in GaSb"], "host": {"name": "GaSb", "space_group": "F-43m", "conventional_vectors_ang": {"a": [0.0, 0.0, -6.105], "b": [0.0, 6.105, 0.0], "c": [6.105, 0.0, 0.0]}, "about": "Its lattice was relaxed beforehand in our DFT code, with r²SCAN+rVV10.", "conduction_edge_at": "Γ", "valence_edge_at": "Γ"}, "cell": {"about": "One neutral dopant in a periodic cell with the undoped lattice, so the dopants form an ordered array, all of them substitutional, with no pairs, clusters or compensating defects. It doesn't show whether so much can be dissolved, or how much of it would be active in a real sample. In particular, one neutral dopant can't form a negative DX centre by taking another's electron.", "formula": "Ga15Sb16C", "nearest_dopants_apart_ang": 10.6, "vectors_ang": [[-6.105, 6.105, 6.105], [6.105, -6.105, 6.105], [6.105, 6.105, -6.105]]}, "structure": {"method": "r²SCAN in VASP 6.6.1 (our patched build), on a k-mesh of 3×3×3, through Γ, with our own optimiser. PBEsol first relaxed 6 starts with no symmetry in a cell of 64 atoms: the dopant on its site, with its neighbours moved out or in, with a bond broken in either of two ways, and shaken. r²SCAN then relaxed the lowest few there, each with the symmetry that it nearly had, and the best once more with no symmetry and a bond stretched. The lowest, and up to three others that might be lower at this concentration, were then relaxed in this cell. A form with less symmetry is taken only if it's lower by about 0.03 eV. In r²SCAN, a dopant whose valence differs from the replaced atom's began with a moment, and unless one is given lost it, or was lower without it. A hybrid's own relaxation, which wasn't run, might trap a carrier that this leaves free.", "site": "Ga site, beside 4 Sb", "point_group": "-43m", "keeps_the_site's_symmetry": true, "dopant's_move_ang": 0.0, "bonds_ang": ["Sb 2.339", "Sb 2.339", "Sb 2.339", "Sb 2.339"], "the_replaced_atom's_bonds_ang": ["Sb 2.643", "Sb 2.643", "Sb 2.643", "Sb 2.643"], "atoms_near_the_dopant_ang": ["C 0.000 0.000 0.000", "Sb 1.351 -1.351 -1.351", "Sb -1.350 -1.350 1.350", "Sb -1.350 1.350 -1.350", "Sb 1.350 1.350 1.350"]}, "lattice_strain": {"method": "r²SCAN in VASP 6.6.1 (our patched build): the doped cell's stress, less the undoped cell's and corrected for the plane waves' cutoff and the forces left on its atoms, over the host's stiffness. This is the strain that would free the cell, to first order, averaged over the dopant's orientations. It includes the free carriers' own effect. The bands below are at the undoped lattice, and the gap's further change is the undoped host's under this strain, in r²SCAN.", "known_error": "Against measured lattices, for 17 dopants in Si, Ge, diamond, GaAs, GaSb and two oxides, the median error in the strain over the dopants' density was 0.25 Å³, or 9%, with every sign right, which passed our check. In those oxides, Nb's in SrTiO₃ was 1% too large, and Sn's in In₂O₃ 37% too small. It has no layered host.", "mean_linear_strain_percent": -0.83, "linear_strain_over_the_dopants'_density_ang3": -7.56, "gap's_further_change_eV": 0.19}, "bands": {"method": "Each method is a self-consistent run in VASP 6.6.1 (our patched build) on the structure above, with a Gaussian smearing of 0.08 eV and no spin–orbit coupling. Our own script unfolds its orbitals by projecting them on the host's Bloch states. A doped cell's band edge is where most of the weight of the host's edge state has gone, so the dopant's own states may lie in the gap beyond it. Where the dopant splits degenerate states, an edge or valley is the mean of those that fold onto one k-point of the cell. Changes are from the same cell with no dopant, and an edge's own shift is against the mean potential at the cores of the host's atoms beyond the dopant's neighbours. A share on an atom is that of the weight within all the atoms' spheres. Carriers count as free where over half of their orbital (or 35%, if that gives a whole number of them) lies on the host's few states nearest the edge, or nearly all on its nearest dozen, and the edge itself holds some. Two filled orbitals that share one such state evenly count as one. The plane waves reach 430 eV, with the PAW files C_GW, Ga_d_GW and Sb_GW. Levels are from the doped cell's valence edge, and their ranges are over the k-points that were run. The dopant's own are the states with over a quarter of their weight on it, within the energies that were looked at. For these levels, an edge that isn't well defined is taken as the undoped cell's, aligned by the potential at the cores, or, in a cell with no free carriers or partly filled band, as its lowest empty level, if that is higher.", "known_error": "Which of a dopant's carriers are bound, and its own levels, weren't checked against measurements, and one dopant in a cell can't be a mixture of charge states. Mo on 6.25% of In₂O₃'s In sites has no free electrons here in HSE06, though measured Mo-doped films have 2 to 5×10²⁰ cm⁻³. In our tests on F in ZnO and Al in Si, a cutoff of 620 eV with finer grids moved the meta-GGAs' change of gap, Fermi level and mass by at most 1%. For Al in 54 atoms of Si, a finer k-mesh moved HSE06's by 3%, 1% and under 1%. The array's shape matters. For 147 dopants in two shapes of cell, scaled to one concentration, r²SCAN's change of gap differed by a median of 0.012 eV (28% of it), and for one in ten by over 0.04 eV, or more than its own size. ", "HSE06, a screened hybrid": {"k_mesh": "2×2×2, shifted off Γ", "spin": "It was started with a moment, and the array's moments are all parallel. An edge's level is the two spins' mean.", "outcome": "The dopant mixes so strongly with the host's conduction band that its electrons are neither clearly free nor clearly bound, so they are given no number, Fermi level or mass.", "moment_bohr_magnetons": {"in_the_dopant's_sphere": 0.05, "in_its_neighbours'": 0.16}, "undoped_gap_eV": 0.838, "conduction_edge": {"note": "It isn't well defined, since the dopant spreads its weight over levels that lie well apart.", "split_in_the_majority_spin_between": [{"shift_eV": -1.025, "weight_percent": 51}, {"shift_eV": 0.519, "weight_percent": 32}, {"shift_eV": 0.987, "weight_percent": 13}]}, "valence_edge": {"shift_eV": -0.06, "weight_kept_percent": 93, "on_the_dopant_percent": 1.3, "minority_spin_over_majority_eV": 0.016}, "next_valleys": [{"band": "conduction", "at": "L", "from_the_edge_when_undoped_eV": 0.178, "change_eV": null}, {"band": "conduction", "at": "0.81 of the way from Γ to X", "from_the_edge_when_undoped_eV": 0.527, "change_eV": null}], "impurity_bands_in_the_gap": [{"spin": "majority", "range_at_its_few_k_points_eV": [-0.01, 0.79], "on_the_dopant_percent": 13, "on_its_neighbours_percent": 42, "can_hold_electrons": 1}], "energies_looked_at_eV": [-0.9, 4.4], "notes": ["Its k-mesh is too coarse to give a wide band's mean level or filling, and may part one such band into several entries."]}, "r²SCAN, a meta-GGA": {"k_mesh": "6×6×6, shifted off Γ", "spin": "It was started with a moment, and lost it.", "outcome": "The dopant mixes so strongly with the host's conduction band that its electrons are neither clearly free nor clearly bound, so they are given no number, Fermi level or mass.", "conduction_edge": {"note": "It isn't well defined, since the dopant spreads its weight over levels that lie well apart.", "split_between": [{"shift_eV": -0.875, "weight_percent": 56}, {"shift_eV": 0.582, "weight_percent": 27}, {"shift_eV": 1.003, "weight_percent": 13}]}, "valence_edge": {"shift_eV": -0.071, "weight_kept_percent": 93, "on_the_dopant_percent": 1.4}, "next_valleys": [{"band": "conduction", "at": "L", "from_the_edge_when_undoped_eV": 0.195, "change_eV": null}, {"band": "conduction", "at": "0.81 of the way from Γ to X", "from_the_edge_when_undoped_eV": 0.559, "change_eV": null}], "impurity_bands_in_the_gap": [{"mean_eV": 0.5, "range_eV": [-0.1, 0.69], "filled_percent": 50, "on_the_dopant_percent": 13, "on_its_neighbours_percent": 38, "can_hold_electrons": 2}], "energies_looked_at_eV": [-0.9, 3.9], "notes": ["It may also have a state with a moment, as another method does. Their energies weren't compared."]}, "TASK, a meta-GGA made for band gaps": {"k_mesh": "6×6×6, shifted off Γ", "spin": "It was started with a moment, and lost it.", "outcome": "The dopant mixes so strongly with the host's conduction band that its electrons are neither clearly free nor clearly bound, so they are given no number, Fermi level or mass.", "conduction_edge": {"note": "It isn't well defined, since the dopant spreads its weight over levels that lie well apart.", "split_between": [{"shift_eV": -1.021, "weight_percent": 53}, {"shift_eV": 0.671, "weight_percent": 33}, {"shift_eV": 1.016, "weight_percent": 10}]}, "valence_edge": {"shift_eV": -0.066, "weight_kept_percent": 93, "on_the_dopant_percent": 1.4}, "next_valleys": [{"band": "conduction", "at": "L", "from_the_edge_when_undoped_eV": 0.225, "change_eV": null}, {"band": "conduction", "at": "0.81 of the way from Γ to X", "from_the_edge_when_undoped_eV": 0.683, "change_eV": null}], "impurity_bands_in_the_gap": [{"mean_eV": 0.72, "range_eV": [0.0, 0.9], "filled_percent": 51, "on_the_dopant_percent": 13, "on_its_neighbours_percent": 40, "can_hold_electrons": 2}], "energies_looked_at_eV": [-1.0, 4.5], "notes": ["It may also have a state with a moment, as another method does. Their energies weren't compared."]}, "LAK, a meta-GGA made for gaps and bonding": {"k_mesh": "6×6×6, shifted off Γ", "spin": "It was started with a moment, and the array's moments are all parallel. An edge's level is the two spins' mean.", "outcome": "The dopant mixes so strongly with the host's conduction band that its electrons are neither clearly free nor clearly bound, so they are given no number, Fermi level or mass.", "conduction_edge": {"note": "It isn't well defined, since the dopant spreads its weight over levels that lie well apart.", "split_in_the_majority_spin_between": [{"shift_eV": -0.988, "weight_percent": 51}, {"shift_eV": 0.505, "weight_percent": 31}, {"shift_eV": 0.909, "weight_percent": 14}]}, "valence_edge": {"shift_eV": -0.072, "weight_kept_percent": 92, "on_the_dopant_percent": 1.3, "minority_spin_over_majority_eV": 0.009}, "next_valleys": [{"band": "conduction", "at": "L", "from_the_edge_when_undoped_eV": 0.132, "change_eV": null}, {"band": "conduction", "at": "0.81 of the way from Γ to X", "from_the_edge_when_undoped_eV": 0.467, "change_eV": null}], "impurity_bands_in_the_gap": [{"spin": "majority", "mean_eV": 0.57, "range_eV": [0.0, 0.74], "filled_percent": 61, "on_the_dopant_percent": 13, "on_its_neighbours_percent": 41, "can_hold_electrons": 1}, {"spin": "minority", "mean_eV": 0.63, "range_eV": [0.0, 0.82], "filled_percent": 39, "on_the_dopant_percent": 13, "on_its_neighbours_percent": 40, "can_hold_electrons": 1}], "energies_looked_at_eV": [-0.9, 4.0]}}, "run_times": ["PBEsol relaxation of a doped cell in VASP, 6 runs (64 atoms): 160 to 502 s each on 16 vCPUs (AMD EPYC, Intel Xeon).", "r²SCAN relaxation of a doped cell in VASP, 2 runs (64 atoms): 1,261 to 5,862 s each on 32 vCPUs (Intel Xeon).", "r²SCAN relaxation of a doped cell in VASP, 2 runs (32 atoms): 417 to 504 s each on 16 vCPUs (Intel Xeon).", "r²SCAN bands of the doped cell in VASP, 2 runs (32 atoms): 444 to 793 s each on 32 vCPUs (Intel Xeon).", "r²SCAN stress of the doped cell in VASP (32 atoms): 995 s on 32 vCPUs (AMD EPYC).", "r²SCAN stress of the undoped cell in VASP (32 atoms): 718 s on 16 vCPUs (AMD EPYC).", "r²SCAN bands of the undoped cell in VASP (32 atoms): 676 s on 32 vCPUs (AMD EPYC).", "TASK bands of the doped cell in VASP (32 atoms): 1,308 s on 32 vCPUs (AMD EPYC).", "TASK bands of the undoped cell in VASP (32 atoms): 543 s on 32 vCPUs (Intel Xeon).", "LAK bands of the doped cell in VASP (32 atoms): 712 s on 32 vCPUs (AMD EPYC).", "LAK bands of the undoped cell in VASP (32 atoms): 513 s on 32 vCPUs (AMD EPYC).", "HSE06 bands of the doped cell in VASP (32 atoms): 4,576 s on 32 vCPUs (Intel Xeon).", "HSE06 bands of the undoped cell in VASP (32 atoms): 2,772 s on 32 vCPUs (Intel Xeon)."]}